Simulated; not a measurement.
{"formula": "TlAgUSe3", "space_group": "Cmcm", "property": "orbital make-up of the electronic states", "method": {"name": "r²SCAN+rVV10, with Löwdin's projections of the states", "program": "our DFT code", "known_error": "In our tests on 61 crystals, our DFT code and VASP agreed within 0.05 eV on a centre and 1 point on a share nine times in ten, but another choice of orbitals often changes a share by 10 to 60% of itself, and typically moves a centre by 0.1 eV, or by 0.3 for an early metal's d and 0.7 for a metal's p."}, "notes": ["Our DFT code projects the states on free atoms' orbitals, made orthogonal by Löwdin's method, and our own script averages over energy, so counts and shares are approximate.", "A shell's centre is the mean energy of the middle 80% of its filled states, over all its element's atoms, and its marks are the means around their 10% and 90% points. Its count includes its share of the bonds, so a formally empty shell has one too.", "Energies are from the valence-band top, and states are counted down to −12 eV, or −17 for Tl 6s, Tl 6p, U 6d and Se 4p. A shell may have gaps between its marks, so its centre is a mean and needn't be a level. Weight in a distant band can pull a mark far out, and the centre too.", "In reality the 5f states of U are much changed by spin–orbit coupling and by correlation, which are left out, so their figures are only a rough guide.", "The shares of the highest filled and the lowest empty state are means over any states that are degenerate with them. Those within 0.3 eV can differ, since a flatter band nearby can outweigh that state.", "The rest of the states lies in shells that aren't named, such as most elements' outer s, or in no orbital, as between the atoms. Most metals' empty p shells aren't projected on, so their neighbours' counts and shares take in part of that weight.", "The d shell of U is wide enough to take in part of the neighbours' states, so its weight in the filled states can be too high.", "These states are calculated without spin–orbit coupling, which would split Se 4p and Tl 6p, and could mix or swap the make-up of the band edges.", "The remaining notes are on the crystal's structure and ground state.", "A partly filled 5f shell has several states in r²SCAN, and a calculation can end in one that is up to 0.1 eV per atom above the lowest, with another gap and another ranking of the magnetic orders.", "The ground state's moments on uranium are the spins alone, without the orbital moments that spin–orbit coupling brings. The real moments on uranium, and their order, may be quite different, or they may vanish.", "r²SCAN puts the filled 5f levels of uranium too high and the empty ones too low, so the real gap may be much wider than r²SCAN's. The ground state leaves out spin–orbit coupling, which may narrow or close its gap.", "r²SCAN+rVV10 can choose the wrong magnetic order, or give one to a crystal that really has none."], "caution": "The crystal's structure or ground state is in some doubt; see the notes after the results.", "structure": {"cell": {"a": 4.235, "b": 13.965, "c": 10.858}, "sites": [["Tl", "4c", 0, 0.2534, 0.25], ["Ag", "4c", 0, 0.5497, 0.25], ["U", "4a", 0, 0, 0], ["Se", "4c", 0, 0.9318, 0.25], ["Se", "8f", 0, 0.3656, 0.5381]], "relaxed_in": "r²SCAN+rVV10", "starting_structure": "a calculated one from the Open Quantum Materials Database"}, "values": {"filled_shells": {"Tl 6s": {"electrons_per_atom": 1.9, "centre_eV": -5.07, "lower_mark_eV": -6.4, "upper_mark_eV": -1.8}, "Tl 6p": {"electrons_per_atom": 0.9, "centre_eV": null, "lower_mark_eV": null, "upper_mark_eV": -1.7}, "Ag 4d": {"electrons_per_atom": 9.7, "centre_eV": -4.57, "lower_mark_eV": -5.2, "upper_mark_eV": -2.5}, "U 6d": {"electrons_per_atom": 2.4, "centre_eV": null, "lower_mark_eV": null, "upper_mark_eV": -1.8}, "U 5f": {"electrons_per_atom": 2.9, "centre_eV": -0.88, "lower_mark_eV": -2.3, "upper_mark_eV": -0.3}, "Se 4p": {"electrons_per_atom": 4.5, "centre_eV": -2.81, "lower_mark_eV": -5.1, "upper_mark_eV": -1.3}}, "shares_within_0.3_eV_of_the_valence_band_top_percent": {"U 5f": 77, "Se 4p": 17, "U 6d": 3, "Ag 4d": 1, "Tl 6p": 1, "the rest": 1}, "shares_within_0.3_eV_of_the_conduction_band_bottom_percent": {"U 5f": 87, "Se 4p": 7, "U 6d": 2, "Tl 6p": 1, "the rest": 2}, "shares_of_the_highest_filled_state_percent": {"U 5f": 73, "Se 4p": 23, "Ag 4d": 2, "U 6d": 1, "the rest": 1}, "shares_of_the_lowest_empty_state_percent": {"U 5f": 91, "Se 4p": 4, "U 6d": 2, "Tl 6p": 1, "the rest": 1}}, "ground_state": {"method": "r²SCAN+rVV10", "program": "our DFT code", "energy_above_hull_meV_per_atom": 0, "magnetic_order": "antiferromagnetic", "kind_of_order_is_decided_in_this_method": false}, "notes_on_the_results": {"notes": ["Part of Tl 6p lies far down, among the s bands, which pull its lower mark down to −13.0 eV, and can pull its centre too, which comes out at −4.57 eV, so neither is given as a value.", "Part of U 6d lies far down, among the s bands, which pull its lower mark down to −13.0 eV, and can pull its centre too, which comes out at −4.39 eV, so neither is given as a value.", "The remaining notes are on the crystal's structure and ground state.", "The magnetic order is undecided, since the lowest states are too close to rank with confidence."]}, "run_times": {"this_property": ["Our DFT code, r²SCAN+rVV10 single point with density of states (24 atoms, 160 k-points, 24×24×24 k-mesh for the density of states, spin-polarised): 99 min on 16 vCPUs (Intel Xeon)."]}}